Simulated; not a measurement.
{"formula": "Ba2Pd3AgSb4", "space_group": "P-4m2", "property": "orbital make-up of the electronic states", "method": {"name": "r²SCAN+rVV10, with Löwdin's projections of the states", "program": "our DFT code", "known_error": "In our tests on 61 crystals, our DFT code and VASP agreed within 0.05 eV on a centre and 1 point on a share nine times in ten, but another choice of orbitals often changes a share by 10 to 60% of itself, and typically moves a centre by 0.1 eV, or by 0.3 for an early metal's d and 0.7 for a metal's p."}, "notes": ["Our DFT code projects the states on free atoms' orbitals, made orthogonal by Löwdin's method, and our own script averages over energy, so counts and shares are approximate.", "A shell's centre is the mean energy of the middle 80% of its filled states, over all its element's atoms, and its marks are the means around their 10% and 90% points. Its count includes its share of the bonds, so a formally empty shell has one too.", "Energies are from the Fermi level, and states are counted down to −12 eV, or −17 for Ba 5p, Sb 5s and Sb 5p. A shell may have gaps between its marks, so its centre is a mean and needn't be a level. Weight in a distant band can pull a mark far out, and the centre too.", "Densities of states are of both spins, and are converged to about 5%, except beside narrow peaks and in dips. Those at the Fermi level are averaged over about 0.1 eV, so beside a steep edge they take in its tail.", "The rest of the states lies in shells that aren't named, such as most elements' outer s, or in no orbital, as between the atoms. Most metals' empty p shells aren't projected on, so their neighbours' counts and shares take in part of that weight.", "The empty d shell of Ba is projected on for the shares, and not for the counts.", "The d shell of Ba is wide enough to take in part of the neighbours' states, so its weight at the Fermi level can be too high.", "These states are calculated without spin–orbit coupling, which would split Ba 5p and Sb 5p."], "values": {"filled_shells": {"Ba 5p": {"electrons_per_atom": 6.0, "centre_eV": -13.44, "lower_mark_eV": -13.6, "upper_mark_eV": -12.6}, "Pd 4d": {"electrons_per_atom": 9.4, "centre_eV": -3.13, "lower_mark_eV": -4.6, "upper_mark_eV": -1.5}, "Ag 4d": {"electrons_per_atom": 9.8, "centre_eV": -5.06, "lower_mark_eV": -5.4, "upper_mark_eV": -3.7}, "Sb 5s": {"electrons_per_atom": 1.7, "centre_eV": -9.4, "lower_mark_eV": -10.9, "upper_mark_eV": -3.8}, "Sb 5p": {"electrons_per_atom": 3.8, "centre_eV": -2.95, "lower_mark_eV": -5.7, "upper_mark_eV": -0.6}}, "states_at_the_fermi_level_per_eV_per_atom": 0.43, "mean_states_per_eV_per_atom_in_ranges_from_the_fermi_level": {"−1.5 to 0 eV": 0.58, "−0.3 to 0 eV": 0.45, "0 to 0.3 eV": 0.37, "0 to 1.5 eV": 0.3}, "shares_at_the_fermi_level_percent": {"Sb 5p": 49, "Pd 4d": 22, "Ba 5d": 16, "Sb 5s": 4, "Ag 4d": 2, "the rest": 7}, "states_at_the_fermi_level_per_eV_per_atom_of_its_element": {"Ba 5d": 0.34, "Pd 4d": 0.31, "Ag 4d": 0.086, "Sb 5s": 0.042, "Sb 5p": 0.53}}, "structure": {"cell": {"a": 4.767, "c": 10.859}, "sites": [["Ba", "2g", 0, 0.5, 0.2461], ["Pd", "1a", 0, 0, 0], ["Pd", "2g", 0, 0.5, 0.6191], ["Ag", "1b", 0.5, 0.5, 0], ["Sb", "1c", 0.5, 0.5, 0.5], ["Sb", "1d", 0, 0, 0.5], ["Sb", "2g", 0, 0.5, 0.8675]], "relaxed_in": "r²SCAN+rVV10", "starting_structure": "a calculated one from the Alexandria database"}, "ground_state": {"method": "r²SCAN+rVV10", "program": "our DFT code", "energy_above_hull_meV_per_atom": 10, "magnetic_order": "none"}, "notes_on_the_results": {"notes": ["Within 1.5 eV of the Fermi level the density of states, per eV and atom and averaged over about 0.1 eV, is highest (0.77) at the lower end of that range. Within 1.5 eV of the Fermi level it is lowest (0.16) at +1.40 eV."]}, "run_times": {"this_property": ["Our DFT code, r²SCAN+rVV10 single point with density of states, 2 runs (10 atoms, 256 k-points, 1,176-point k-mesh for the density of states): 44 to 46 s each on 16 vCPUs (AMD EPYC).", "Of these, the runs added for the analysis of the shells (methods run: r²SCAN+rVV10) used 12 vCPU-minutes.", "Of these, the runs added for the analysis of the Fermi level (methods run: r²SCAN+rVV10) used 12 vCPU-minutes.", "A calculation may also rest on runs that weren't added for it."]}}